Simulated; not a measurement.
{"formula": "La3CoSn3", "space_group": "C2/m", "property": "relaxed structure and formation energy", "method": {"name": "r²SCAN", "program": "dft", "known_error": "On magnetic metals in our tests, it missed measured formation enthalpies by 0.08 eV per atom and volumes by 2% on average. Its competing phases and elements may have used any of our builds. Put on one zero, their energies agreed within 0.13 meV per atom in nine of ten, but about one magnetic run in fifty ended in another state."}, "notes": ["The values with spin–orbit coupling rest on a further run, with no atom moved and the spins started along c. All the others leave it out.", "The hull is built from a list of measured and predicted phases of these elements, in the same method. Most of those were relaxed by a learned potential and then loosely by DFT, which in a few left the potential's cell as it was.", "In our tests the cohesive energies of 22 transition metals missed by 0.4 eV per atom on average, and a compound carries its elements' errors in proportion.", "The states at the Fermi level are averaged over about 0.1 eV.", "A label such as La1 counts that element's sites, in the structure's order.", "The formation energy is relative to double hcp La, ferromagnetic fcc Co (lower in r²SCAN than its usual form) and grey Sn.", "Our list of phases has no other structure of this formula, so none was compared.", "r²SCAN puts the magnetic metals Cr, Fe and Co too low in energy beside many of their compounds, so one that has been made can seem unstable, most of all where that element is among its competing phases. In our tests, the formation energies of CoSb, Co₂P, Zr₂Co, HfCo₂, FeGe, FeSi and Cr₃Si lay about 0.1 to 0.2 eV per atom above measured ones, but those of Pt's alloys with Cr or Fe (CrPt₃, FePt, FePt₃ and Fe₃Pt) lay about as far below. r²SCAN puts grey tin, the reference for Sn, about 0.1 eV per atom too far below white tin, the metal (against the real difference in Mehl et al., arXiv:2010.07168). So a metal's formation energy can be about 0.1 eV too high for each Sn atom, as our fit to measured intermetallics also finds, with a wide scatter. That changes its energy above the hull only where elemental Sn is a competing phase.", "r²SCAN can give a metal moments that are too large, or that the real one lacks, and can choose the wrong order."], "caution": "Some of these results are doubtful; see the notes after them.", "structure": {"cell": {"a": 11.865, "b": 4.702, "c": 15.475, "beta": 110.56}, "sites": [["La", "4i", 0.0372, 0, 0.3871], ["La", "4i", 0.0948, 0, 0.9174], ["La", "4i", 0.2486, 0, 0.228], ["Co", "4i", 0.2655, 0, 0.5902], ["Sn", "4i", 0.3525, 0, 0.4514], ["Sn", "4i", 0.3756, 0, 0.9254], ["Sn", "4i", 0.4509, 0, 0.7562]], "relaxed_in": "r²SCAN", "before_relaxation": {"source": "a guess, made by putting other elements into a known structure and scaling its cell", "space_group": "C2/m", "cell": {"a": 11.661, "b": 4.652, "c": 15.585, "beta": 109.58}, "sites": [["La", "4i", 0.0211, 0, 0.3833], ["La", "4i", 0.0961, 0, 0.9198], ["La", "4i", 0.2414, 0, 0.2394], ["Co", "4i", 0.2558, 0, 0.6109], ["Sn", "4i", 0.3458, 0, 0.461], ["Sn", "4i", 0.3703, 0, 0.923], ["Sn", "4i", 0.4686, 0, 0.7593]]}}, "values": {"formation_energy_eV_per_atom": -0.704, "energy_above_hull_meV_per_atom": 84, "cohesive_energy_eV_per_atom": 4.46, "band_gap_eV": 0.0, "states_at_fermi_level_per_eV_per_atom": 0.36, "unenhanced_sommerfeld_coefficient_mJ_per_K2_per_mol_of_atoms": 0.86, "density_g_per_cm3": 6.83, "volume_Å3_per_atom": 28.87, "magnetic_order": "antiferromagnetic", "kind_of_order_is_decided_in_this_method": true, "net_moment_μB_per_formula_unit": 0.0, "formation_energy_with_spin_orbit_eV_per_atom": -0.707, "band_gap_with_spin_orbit_eV": 0.0, "states_at_fermi_level_with_spin_orbit_per_eV_per_atom": 0.37, "dimensions_of_bonding": 3, "is_polar": false, "nearest_neighbours_Å": {"Co–Sn": 2.69, "Sn–Sn": 3.04, "La–Sn": 3.24, "La–Co": 3.25}, "neighbours": {"La1": "4 Co (2 at 3.25, 1 at 3.35 and 1 at 3.73 Å), 7 Sn at 3.27 to 3.58 Å and 4 La (1 at 3.89, 1 at 4.08 and 2 at 4.17 Å)", "La2": "7 Sn at 3.29 to 3.54 Å and 4 La (1 at 3.90, 1 at 3.95 and 2 at 4.12 Å)", "La3": "6 Sn at 3.24 to 3.49 Å, 2 Co at 3.71 Å and 6 La at 3.90 to 4.17 Å", "Co": "4 Sn (1 at 2.69, 2 at 2.70 and 1 at 2.73 Å), 6 La at 3.25 to 3.73 Å and 2 Co at 3.57 Å", "Sn1": "3 Co (1 at 2.69 and 2 at 2.70 Å), 6 La at 3.24 to 3.58 Å and 1 Sn at 3.29 Å", "Sn2": "2 Sn at 3.04 and 3.05 Å and 7 La at 3.29 to 3.54 Å", "Sn3": "1 Co at 2.73 Å, 1 Sn at 3.05 Å and 7 La at 3.27 to 3.49 Å"}, "lowest_mixture_of_other_formulas": [{"formula": "LaSn", "space_group": "Cmcm", "share_of_atoms": 0.857, "formation_energy_eV_per_atom": -0.919, "structure_is_from": "the Materials Project"}, {"formula": "Co", "share_of_atoms": 0.143}], "energy_above_that_mixture_meV_per_atom": 84}, "notes_on_the_results": {"notes": ["DFT reaches this structure both by itself and after a learned potential has taken the relaxation's first steps. No distortion of lower symmetry was looked for, except any that an order of spins or orbitals brings, so the crystal may be unstable against one.", "A non-collinear magnetic order, of which none was calculated, is likely to be lower."]}, "run_times": {"relaxation_and_ground_state": ["The learned potential PET-OMat, first guess at the structure, which DFT may not use (14 atoms): 11 s on 4 vCPUs (Intel Xeon).", "r²SCAN single point, 2 runs (14 atoms, 25 k-points, spin-polarised): 41 to 54 s each on 4 vCPUs (AMD EPYC).", "r²SCAN single point, 29 runs: from 10 s (14 atoms, 120 k-points, light settings) to 6.2 min (14 atoms, 288 k-points, spin-polarised) on 16 vCPUs, summing to 39 min.", "r²SCAN relaxation, 5 runs (spin-polarised): from 50 s (14 atoms, 36 k-points, 9 steps) to 5.3 min (28 atoms, 48 k-points, 6 steps) on 16 vCPUs, summing to 12 min.", "r²SCAN single point with band energies (14 atoms, 288 k-points, bands at 178 k-points, spin-polarised): 3.1 min on 16 vCPUs (AMD EPYC).", "r²SCAN single point with density of states (14 atoms, 54 k-points, 432-point k-mesh for the density of states, spin-polarised): 61 s on 16 vCPUs (AMD EPYC).", "r²SCAN+SOC single point with density of states (14 atoms, 54 k-points, 432-point k-mesh for the density of states): 5.5 min on 16 vCPUs (Intel Xeon).", "Together these used 16 vCPU-hours."]}}